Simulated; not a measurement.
{"material": "amorphous SiO₂/largely crystalline HfO₂ with an oxide layer of 75% Zr and 25% Nb", "family": "dipole layers between amorphous silica and largely crystalline hafnia", "design": {"dopant": "Nb", "codopant": "Zr", "share": 75}, "added_cations_1e14_per_cm2": {"Nb": 1.81, "Zr": 5.44}, "method": "Learned potentials made this structure. NEP89 quenched the two films, and PET-MAD relaxed them, and then, with every mass set to 25 u, melted the middle of the stack at 5000 K, held it at 3200 K for 4.5 ps, cooled it to 1400 K in 9 ps and then to 100 K, and relaxed it. r²SCAN at 500 eV (PAW, Γ point, dipole correction) then relaxed it for up to 12 steps, towards 0.12 eV/Å. Atoms tagged 0 stayed where the potentials put them, and those tagged 2 moved as one body. The undoped stacks' and crystalline oxides' values were calculated beforehand in the DFT code, with the same PAW files. A threshold shift is the vacuum step of a blank, which is the same stack with a layer of HfO₂, less this stack's.", "check_against_measurements": "This method missed its check: for six elements, differences between mean shifts were 0.32 V off, where 0.25 was allowed and predicting no change gives 0.44. That supports a large change's direction, and not its size. The other quantities are unchecked. No measured shift was compared for Nb. No measured shift was compared for Zr.", "limits": "There is no silicon channel, gate metal or fixed charge, and the layer was put at the interface by hand. The potentials have no explicit long-range electrostatics. PET-MAD's energies favour large dipoles more than r²SCAN's do, so it probably exaggerates differences between layers. The slab's free faces can set its gap. The melt's height is fixed by an assumed volume for each oxide, which the added thickness mostly repeats.", "note": "This is one small glass. Its step scatters from glass to glass by 0.6 to 1.2 V, depending on the layer, so only the mean of many is a prediction. A state's shares are as the DFT code divides it among the atoms, and another division would give other shares.", "zero_of_the_shifts": "The blank only adds HfO₂ to HfO₂, which should shift nothing, yet its vacuum step lies 0.26 ± 0.05 V from that of the stack with no layer, for an unknown cause. So the zero of these shifts is unsure by about that much, and those from the blank were mostly more negative than the measured ones. This layer's mean shift is negative from the blank and positive from the stack with no layer, so the calculation doesn't show which way it moves a threshold.", "threshold_shift_of_all_cells_V": {"mean": -0.087, "standard_error": 0.065, "cells": 128, "mean_from_the_stack_with_no_layer": 0.178}, "r2SCAN": {"vacuum_step_hafnia_less_silica_eV": -1.53, "slab_gap_eV": 3.258, "highest_filled_state_shares": {"Si": 0.0, "O": 0.94, "Hf": 0.06, "Zr": 0.0, "Nb": 0.0}, "lowest_empty_state_shares": {"Si": 0.01, "O": 0.32, "Hf": 0.05, "Zr": 0.02, "Nb": 0.61}, "threshold_shift_V": 0.056, "largest_force_left_eV_per_angstrom": 0.084, "dopants": {"Nb": {"effective_coordination_number": 5.0, "oxygen_bond_angstrom": 1.919, "share_of_its_oxygens_on_Si": 0.22, "share_of_its_oxygens_on_Hf": 0.44}, "Zr": {"effective_coordination_number": 5.16, "oxygen_bond_angstrom": 2.071, "share_of_its_oxygens_on_Si": 0.14, "share_of_its_oxygens_on_Hf": 0.71}}, "Si_O_Si_bridges": 42, "oxygens_on_one_Si": 12, "O_O_bonds": 0}, "structure_from_the_learned_potentials": {"cell_angstrom": [10.5, 10.5, 29.0], "elements": "Si Si O O O O O Si O O Si O O O Si O O O Si O O Si Si O O O O Si O O O O Si O Si O Si O Si O O O O O Si O Si Si Si O O Si Si O O O O O O Si O O O O O Si O Si Si O Si O O O O Hf O Hf Hf Hf O O O O O O Hf Hf Hf O O O Hf Hf Hf O O O O O Hf O O O O Hf Hf O O Hf O Hf O O O Hf Hf O O O Hf Hf O O Hf O Hf Hf O Hf O Hf O O O O O O O O O O O O Zr O O O O O O O Zr O O O Zr O Zr Nb O O Zr O Zr O O Nb O", "tags": "0001110101000000110010010001101100011110110111111000000001011011000101102221221221121121121221121121222211112222121212121211112221221111111122221111111111111111111111111", "positions_angstrom": [[7.484, 8.54, 6.172], [7.099, 0.85, 6.161], [1.597, 6.34, 5.83], [0.618, 0.408, 10.613], [2.023, 3.889, 12.64], [6.356, 1.437, 11.76], [4.735, 9.194, 8.839], [1.359, 7.83, 11.066], [6.748, 2.186, 5.294], [10.336, 8.469, 10.995], [2.865, 2.581, 6.297], [6.34, 3.605, 7.405], [8.898, 7.745, 6.219], [1.711, 3.65, 5.861], [1.023, 4.974, 6.472], [5.766, 0.5, 7.061], [2.18, 1.241, 14.113], [10.231, 2.558, 11.63], [5.43, 6.338, 5.936], [4.28, 2.982, 5.657], [8.029, 2.531, 10.172], [6.027, 9.98, 8.311], [9.657, 0.68, 7.991], [1.025, 3.007, 15.63], [5.428, 6.012, 7.551], [2.886, 7.628, 7.787], [1.308, 4.886, 8.074], [3.533, 4.024, 12.094], [1.186, 6.324, 10.429], [9.919, 5.189, 6.28], [6.737, 0.277, 9.506], [4.29, 2.694, 19.123], [6.574, 5.019, 8.188], [10.076, 2.051, 8.785], [5.82, 3.424, 5.864], [1.748, 2.692, 10.061], [7.463, 1.098, 10.676], [4.283, 2.653, 12.562], [3.925, 5.521, 14.573], [6.456, 7.503, 5.506], [4.159, 1.532, 10.138], [9.606, 4.768, 9.758], [7.07, 8.876, 7.72], [1.688, 9.413, 15.822], [8.207, 4.138, 10.394], [6.821, 4.752, 9.748], [8.845, 4.25, 17.319], [4.747, 1.369, 11.665], [9.846, 9.91, 10.525], [3.097, 2.569, 7.897], [2.08, 8.963, 5.701], [1.762, 10.338, 6.531], [2.645, 7.499, 6.182], [8.332, 1.097, 7.181], [2.472, 10.2, 7.975], [7.482, 9.965, 5.361], [10.321, 6.966, 8.23], [2.455, 8.625, 10.153], [4.007, 6.961, 5.493], [0.363, 5.701, 9.18], [7.996, 6.543, 14.141], [2.395, 1.121, 5.776], [9.384, 9.933, 8.978], [3.746, 4.069, 10.441], [0.201, 0.15, 6.861], [9.241, 6.435, 7.109], [7.943, 5.784, 7.801], [0.353, 1.983, 10.254], [3.154, 8.936, 8.709], [8.591, 0.085, 11.355], [3.243, 2.752, 9.521], [5.884, 4.93, 5.208], [5.477, 4.23, 21.775], [5.479, 7.73, 21.769], [8.005, 0.736, 21.969], [7.765, 9.486, 18.099], [8.002, 7.734, 21.966], [4.221, 0.73, 23.353], [1.151, 0.952, 15.944], [9.47, 4.232, 23.364], [2.751, 7.727, 21.96], [8.117, 4.423, 18.745], [9.159, 7.919, 17.604], [0.23, 0.743, 21.771], [9.254, 9.779, 19.452], [9.429, 6.3, 19.999], [4.222, 4.228, 23.358], [4.052, 2.911, 16.965], [10.36, 7.963, 19.552], [5.51, 2.482, 23.732], [2.529, 6.34, 14.94], [0.226, 4.23, 21.781], [9.471, 7.733, 23.353], [1.251, 7.924, 14.591], [6.156, 4.172, 19.367], [3.071, 2.476, 23.787], [1.319, 9.527, 20.102], [4.414, 5.514, 19.394], [0.262, 9.485, 23.715], [7.378, 8.574, 15.8], [1.639, 9.481, 22.248], [0.228, 7.729, 21.771], [2.755, 0.733, 21.962], [3.072, 9.478, 23.773], [6.656, 6.064, 20.169], [2.884, 4.192, 19.705], [10.073, 4.477, 19.83], [1.484, 5.565, 20.117], [8.321, 5.988, 23.786], [9.474, 0.734, 23.356], [5.481, 0.74, 21.773], [1.635, 2.48, 22.261], [9.974, 4.228, 14.023], [5.51, 9.481, 23.72], [0.208, 6.49, 15.699], [6.887, 5.982, 22.258], [1.426, 4.823, 16.192], [8.002, 4.233, 21.978], [9.505, 2.502, 19.744], [3.072, 5.983, 23.784], [5.334, 7.468, 19.589], [6.889, 9.485, 22.256], [2.53, 4.197, 17.74], [3.474, 4.207, 15.432], [0.094, 0.933, 19.698], [8.322, 5.392, 16.291], [4.219, 7.727, 23.348], [1.634, 5.977, 22.26], [8.323, 9.484, 23.784], [5.348, 7.978, 16.284], [0.261, 5.985, 23.732], [6.886, 2.484, 22.263], [0.916, 0.493, 17.916], [3.852, 10.086, 19.39], [4.035, 7.968, 17.838], [1.292, 7.76, 18.235], [6.526, 7.806, 18.022], [4.484, 9.385, 15.292], [6.529, 9.464, 19.995], [5.977, 3.495, 17.403], [8.323, 2.483, 23.792], [5.51, 5.982, 23.725], [0.262, 2.48, 23.735], [2.751, 4.229, 21.975], [7.017, 1.931, 16.154], [5.139, 6.324, 15.243], [6.373, 0.573, 17.817], [1.702, 7.878, 12.648], [3.084, 1.146, 16.667], [6.656, 2.431, 20.192], [5.072, 2.069, 15.44], [4.179, 5.247, 12.984], [4.084, 0.633, 14.467], [10.421, 4.593, 17.716], [8.656, 0.207, 16.634], [10.147, 0.977, 14.409], [0.666, 2.669, 13.41], [9.772, 8.466, 14.542], [2.407, 9.371, 18.164], [8.846, 7.192, 15.844], [6.964, 0.657, 14.539], [7.148, 3.486, 14.602], [8.613, 10.208, 14.733], [8.046, 4.534, 11.945], [5.378, 0.778, 19.627], [4.294, 0.105, 12.528], [1.595, 2.592, 20.152], [8.195, 4.708, 13.813], [8.742, 2.811, 16.679]]}, "structure_after_r2SCAN": {"cell_angstrom": [10.5, 10.5, 29.0], "elements": "Si Si O O O O O Si O O Si O O O Si O O O Si O O Si Si O O O O Si O O O O Si O Si O Si O Si O O O O O Si O Si Si Si O O Si Si O O O O O O Si O O O O O Si O Si Si O Si O O O O Hf O Hf Hf Hf O O O O O O Hf Hf Hf O O O Hf Hf Hf O O O O O Hf O O O O Hf Hf O O Hf O Hf O O O Hf Hf O O O Hf Hf O O Hf O Hf Hf O Hf O Hf O O O O O O O O O O O O Zr O O O O O O O Zr O O O Zr O Zr Nb O O Zr O Zr O O Nb O", "tags": "0001110101000000110010010001101100011110110111111000000001011011000101102221221221121121121221121121222211112222121212121211112221221111111122221111111111111111111111111", "positions_angstrom": [[7.484, 8.54, 6.172], [7.099, 0.85, 6.161], [1.597, 6.34, 5.83], [0.564, 0.425, 10.666], [1.993, 4.041, 12.524], [6.344, 1.497, 11.75], [4.735, 9.194, 8.839], [1.324, 7.844, 11.02], [6.748, 2.186, 5.294], [10.292, 8.464, 10.963], [2.865, 2.581, 6.297], [6.34, 3.605, 7.405], [8.898, 7.745, 6.219], [1.711, 3.65, 5.861], [1.023, 4.974, 6.472], [5.766, 0.5, 7.061], [2.066, 1.365, 13.949], [10.184, 2.661, 11.533], [5.43, 6.338, 5.936], [4.28, 2.982, 5.657], [8.009, 2.52, 10.119], [6.027, 9.98, 8.311], [9.657, 0.68, 7.991], [0.981, 3.107, 15.504], [5.428, 6.012, 7.551], [2.886, 7.628, 7.787], [1.308, 4.886, 8.074], [3.506, 4.141, 11.988], [1.17, 6.326, 10.42], [9.919, 5.189, 6.28], [6.732, 0.25, 9.522], [4.198, 2.857, 18.923], [6.574, 5.019, 8.188], [10.076, 2.051, 8.785], [5.82, 3.424, 5.864], [1.789, 2.618, 10.082], [7.436, 1.114, 10.669], [4.255, 2.772, 12.469], [3.886, 5.643, 14.433], [6.456, 7.503, 5.506], [4.238, 1.616, 10.071], [9.605, 4.756, 9.706], [7.07, 8.876, 7.72], [1.65, 9.582, 15.666], [8.217, 4.124, 10.353], [6.815, 4.746, 9.742], [8.775, 4.387, 17.091], [4.74, 1.463, 11.619], [9.805, 9.922, 10.549], [3.097, 2.569, 7.897], [2.08, 8.963, 5.701], [1.762, 10.338, 6.531], [2.645, 7.499, 6.182], [8.332, 1.097, 7.181], [2.472, 10.2, 7.975], [7.482, 9.965, 5.361], [10.321, 6.966, 8.23], [2.424, 8.643, 10.13], [4.007, 6.961, 5.493], [0.358, 5.698, 9.169], [7.975, 6.706, 13.908], [2.395, 1.121, 5.776], [9.362, 9.96, 8.999], [3.705, 4.158, 10.336], [0.201, 0.15, 6.861], [9.241, 6.435, 7.109], [7.943, 5.784, 7.801], [0.355, 1.989, 10.238], [3.154, 8.936, 8.709], [8.548, 0.094, 11.394], [3.256, 2.788, 9.493], [5.884, 4.93, 5.208], [5.382, 4.402, 21.546], [5.384, 7.902, 21.539], [7.91, 0.909, 21.74], [7.728, 9.644, 17.866], [7.907, 7.907, 21.737], [4.125, 0.902, 23.123], [0.988, 1.078, 15.773], [9.375, 4.405, 23.135], [2.655, 7.899, 21.73], [8.027, 4.604, 18.497], [9.101, 8.062, 17.385], [0.135, 0.915, 21.542], [9.192, 9.933, 19.23], [9.354, 6.463, 19.767], [4.127, 4.4, 23.128], [3.936, 3.027, 16.775], [10.31, 8.111, 19.311], [5.415, 2.654, 23.503], [2.524, 6.497, 14.838], [0.131, 4.402, 21.552], [9.376, 7.905, 23.124], [1.22, 8.057, 14.495], [6.076, 4.34, 19.132], [2.976, 2.648, 23.558], [1.254, 9.684, 19.881], [4.341, 5.683, 19.174], [0.167, 9.657, 23.486], [7.298, 8.701, 15.568], [1.544, 9.653, 22.019], [0.133, 7.901, 21.541], [2.659, 0.905, 21.732], [2.977, 9.65, 23.544], [6.581, 6.231, 19.944], [2.818, 4.375, 19.492], [9.99, 4.641, 19.602], [1.4, 5.739, 19.892], [8.226, 6.16, 23.556], [9.379, 0.906, 23.126], [5.386, 0.912, 21.544], [1.54, 2.652, 22.032], [9.968, 4.391, 13.962], [5.415, 9.653, 23.49], [0.154, 6.641, 15.525], [6.792, 6.155, 22.028], [1.346, 4.958, 15.989], [7.907, 4.406, 21.749], [9.401, 2.665, 19.513], [2.977, 6.155, 23.554], [5.283, 7.64, 19.372], [6.794, 9.657, 22.027], [2.455, 4.375, 17.538], [3.389, 4.308, 15.226], [0.002, 1.112, 19.483], [8.284, 5.511, 16.019], [4.124, 7.9, 23.118], [1.539, 6.15, 22.031], [8.228, 9.656, 23.555], [5.301, 8.086, 16.106], [0.166, 6.157, 23.502], [6.791, 2.656, 22.034], [0.828, 0.647, 17.728], [3.783, 10.298, 19.159], [3.999, 8.121, 17.674], [1.248, 7.928, 17.996], [6.495, 7.964, 17.817], [4.394, 9.468, 15.144], [6.455, 9.63, 19.782], [5.868, 3.638, 17.188], [8.228, 2.655, 23.562], [5.415, 6.154, 23.495], [0.167, 2.652, 23.505], [2.656, 4.401, 21.746], [6.929, 2.073, 15.958], [5.123, 6.397, 15.12], [6.33, 0.713, 17.595], [1.684, 7.93, 12.584], [2.976, 1.256, 16.485], [6.574, 2.607, 19.962], [4.969, 2.179, 15.277], [4.148, 5.39, 12.842], [3.952, 0.727, 14.37], [10.345, 4.736, 17.493], [8.641, 0.313, 16.377], [10.038, 1.144, 14.21], [0.633, 2.82, 13.289], [9.746, 8.64, 14.388], [2.353, 9.552, 17.949], [8.784, 7.361, 15.61], [6.841, 0.775, 14.382], [7.065, 3.619, 14.457], [8.517, 10.358, 14.457], [8.084, 4.552, 11.892], [5.333, 0.941, 19.404], [4.215, 0.206, 12.443], [1.494, 2.774, 19.923], [8.17, 4.841, 13.739], [8.67, 2.932, 16.489]]}, "run_times": ["melt and quench of 2 cells with the learned potential PET-MAD, 64 runs (169 atoms): 2,537 to 5,374 s each on 4 vCPUs (AMD EPYC, Intel Xeon).", "r²SCAN relaxation, 128 runs (169 atoms): 93 to 1,081 s each on 16 vCPUs (AMD EPYC, Intel Xeon).", "HSE06 single point, 4 runs (169 atoms): 486 to 819 s each on 16 vCPUs (AMD EPYC, Intel Xeon)."]}